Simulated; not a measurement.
{"formula": "Ni3Sn2S2", "space_group": "R-3m", "property": "vacancy", "of": {"defect": "Ni vacancy", "charge": 0}, "method": {"name": "r²SCAN supercell, relaxed in a fixed cell", "program": "dft", "known_error": "In 25 pure metals the vacancy's energy was 0.3 eV from the measured one on average and up to 1.1 eV off; no alloy or metallic compound was checked, and of magnetic compounds only two oxides, whose O vacancies were 0.3 and 0.9 eV too high."}, "notes": ["It is in a supercell of 56 atoms that repeats every 10.8 Å.", "In the compound the chemical potential of Ni is at most its element's, and wherever it is lower, the vacancy costs less by as much.", "The values leave out spin–orbit coupling."], "structure": {"cell": {"a": 5.503, "c": 13.048}, "sites": [["Ni", "9d", 0.5, 0, 0.5], ["Sn", "3a", 0, 0, 0], ["Sn", "3b", 0, 0, 0.5], ["S", "6c", 0, 0, 0.2794]], "relaxed_in": "r²SCAN", "starting_structure": "a measured one from the Crystallography Open Database"}, "values": {"formation_energy_with_its_atom_put_in_its_element_eV": 0.45, "the_same_with_no_atom_moved_eV": 0.73, "element_as": "ferromagnetic fcc Ni (space group Fm-3m)", "change_of_net_moment_muB": 0.0}, "ground_state": {"method": "r²SCAN", "program": "dft", "energy_above_hull_meV_per_atom": 1, "magnetic_order": "none"}, "notes_on_the_results": {"notes": ["Relaxing moves the nearest atoms: 2 S by 0.16 Å inwards.", "A learned potential (PET-OMat) gave DFT its first guess, and found no other low minimum by pushing the atoms around this vacancy."]}, "run_times": {"this_property": ["The learned potential PET-OMat, relaxations of a supercell with a vacancy (55 atoms, 1 defect position): 34 s on 16 vCPUs (Intel Xeon).", "r²SCAN relaxation in a fixed cell, 2 runs (16 k-points, 4 steps): 22 s (55 atoms) and 53 s (56 atoms) on 16 vCPUs (Intel Xeon).", "r²SCAN single point, 4 runs (55 atoms): from 23 s (16 k-points) to 2.1 min (196 k-points) on 16 vCPUs (Intel Xeon), summing to 4.0 min.", "r²SCAN single point, 2 runs (7 atoms): 4 s (128 k-points) and 24 s (1,568 k-points) on 4 vCPUs (Intel Xeon Platinum 8488C).", "Together these used 95 vCPU-minutes.", "Its runs, timed or not, include those on the perfect crystal, but not any shared ones behind its element's energy."]}}